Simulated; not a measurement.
{"formula": "ZrTiGa6", "space_group": "P4/mmm", "property": "relaxed structure and formation energy", "method": {"name": "r²SCAN", "program": "dft", "known_error": "On alloys and other crystals with few anions or none in our tests, it missed measured formation enthalpies by 0.05 eV per atom and volumes by 1.5% on average. Its competing phases and elements may have used any of our builds. Put on one zero, their energies agreed within 0.13 meV per atom in nine of ten, but about one magnetic run in fifty ended in another state."}, "notes": ["A learned potential took the relaxation's first steps, and DFT finished it. No distortion of lower symmetry was looked for, except any that an order of spins or orbitals brings, so the crystal may be unstable against one.", "The hull is built from a list of measured and predicted phases of these elements, in the same method. Most of those were relaxed by a learned potential and then loosely by DFT, which in a few left the potential's cell as it was.", "In our tests the cohesive energies of 22 transition metals missed by 0.4 eV per atom on average, and a compound carries its elements' errors in proportion.", "The states at the Fermi level are averaged over about 0.1 eV.", "A label such as Ga1 counts that element's sites, in the structure's order.", "The formation energy is relative to ω-Zr (lower in r²SCAN than its usual form), ω-Ti (lower in r²SCAN than its usual form) and α-Ga.", "Our list of phases has no other structure of this formula, so none was compared."], "values": {"formation_energy_eV_per_atom": -0.397, "energy_above_hull_meV_per_atom": 62, "cohesive_energy_eV_per_atom": 3.82, "band_gap_eV": 0.0, "states_at_fermi_level_per_eV_per_atom": 0.47, "unenhanced_sommerfeld_coefficient_mJ_per_K2_per_mol_of_atoms": 1.11, "density_g_per_cm3": 7.1, "volume_Å3_per_atom": 16.31, "magnetic_order": "none", "dimensions_of_bonding": 3, "is_polar": false, "nearest_neighbours_Å": {"Ga–Ga": 2.79, "Ti–Ga": 2.79, "Zr–Ga": 2.85}, "neighbours": {"Zr": "12 Ga (4 at 2.85 and 8 at 2.90 Å) [cuboctahedron]", "Ti": "12 Ga (8 at 2.79 and 4 at 2.85 Å) [cuboctahedron]", "Ga1": "4 Zr at 2.85 Å and 8 Ga at 2.90 Å [cuboctahedron]", "Ga2": "8 Ga at 2.79 Å and 4 Ti at 2.85 Å [cuboctahedron]", "Ga3": "2 Ti at 2.79 Å, 8 Ga (2 at 2.79, 4 at 2.85 and 2 at 2.90 Å) and 2 Zr at 2.90 Å [cuboctahedron]"}, "lowest_mixture_of_other_formulas": [{"formula": "TiGa3", "space_group": "I4/mmm", "share_of_atoms": 0.5, "formation_energy_eV_per_atom": -0.397, "structure_is_from": "the Materials Project"}, {"formula": "ZrGa3", "space_group": "I4/mmm", "share_of_atoms": 0.5, "formation_energy_eV_per_atom": -0.521, "structure_is_from": "the Materials Project"}], "energy_above_that_mixture_meV_per_atom": 62}, "structure": {"cell": {"a": 4.032, "c": 8.023}, "sites": [["Zr", "1a", 0, 0, 0], ["Ti", "1b", 0, 0, 0.5], ["Ga", "1c", 0.5, 0.5, 0], ["Ga", "1d", 0.5, 0.5, 0.5], ["Ga", "4i", 0, 0.5, 0.2597]], "relaxed_in": "r²SCAN", "before_relaxation": {"source": "a calculated one from the Alexandria database", "space_group": "P4/mmm", "cell": {"a": 4.061, "c": 8.115}, "sites": [["Zr", "1a", 0, 0, 0], ["Ti", "1b", 0, 0, 0.5], ["Ga", "1c", 0.5, 0.5, 0], ["Ga", "1d", 0.5, 0.5, 0.5], ["Ga", "4i", 0, 0.5, 0.2589]]}}, "notes_on_the_results": {"notes": ["No lower state came from starting with parallel or opposed spins. The first, coarse run had moments, which died in the relaxation."]}, "run_times": {"relaxation_and_ground_state": ["The learned potential PET-MAD, first guess at the structure, which DFT may not use (8 atoms): 17 s on 4 vCPUs (AMD EPYC).", "r²SCAN single point, 10 runs: from 7 s (8 atoms, 216 k-points, light settings) to 46 s (16 atoms, 144 k-points, spin-polarised, light settings) on 4 vCPUs (Intel Xeon), summing to 3.0 min.", "r²SCAN single point (16 atoms, 144 k-points, spin-polarised, light settings): 8 s on 16 vCPUs (AMD EPYC).", "r²SCAN relaxation, 2 runs (8 atoms, 294 k-points, spin-polarised, 5 steps): 6 to 17 s each on 16 vCPUs.", "r²SCAN single point with band energies (8 atoms, 384 k-points, bands at 160 k-points): 20 s on 4 vCPUs (Intel Xeon).", "Together these used 23 vCPU-minutes."]}}